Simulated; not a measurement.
{"material": "amorphous Si₀.₈Al₀.₂O₁.₆₃N₀.₁₈ on 4H-SiC", "family": "amorphous insulators on GaN and silicon carbide", "design": {"channel": "4H-SiC", "host": "Si", "guest": "Al", "share": 0.2, "nitrogen": 0.1}, "what": "one periodic stack of amorphous Si₀.₈Al₀.₂O₁.₆₃N₀.₁₈ and 4H-SiC(0001), with two interfaces", "formula": "Al8C120H24N8O76Si152", "method": "Quenched from the melt with the learned potential PET-MAD, and partly relaxed in r²SCAN with the channel's inner planes held. The barriers use this stack's line-up, HSE06 edges for the channel, and dielectric-dependent PBE0 edges for the vibrating glass. The channel is two mirrored halves, whose backs are capped with hydrogen and face each other across a gap.", "check_against_measurements": {"summary": "Barriers for holes were compared with 18 photoemission values from three groups, mostly of simple oxides on GaN. A change of insulator within one group's values was 0.63 eV off, against 1.03 eV for predicting no change, but among the metal oxides alone it was hardly better than predicting no change. Barriers for electrons failed the same check (1.6 eV off, no better than no change), and oxynitrides, the interface's own dipole and the other properties are unchecked.", "properties": {"barrier for holes": {"bar": "missed, with an error in a change of 0.63 eV, where 0.5 was allowed and predicting no change gives 1.03", "least_change_taken_as_resolved": "0.65 eV"}}, "failed": {"barrier for electrons": "an error in a change of 1.63 eV, against a bar of 0.50 and 1.60 for predicting no change"}}, "known_limit": "Against 12 measured cases on GaN and SiC, ten of this method's conduction edges were within about 0.8 eV, as often high as low. MgO's was about 3 eV too low, and that of an oxide of Al and Ti 1.5 eV too high. So a change in the barrier for electrons between insulators was no better than predicting none.", "caveats": ["By our own rule, a cell is partly crystallised if its cations' strongest Bragg peak is over half a perfect crystal's. Glassy ones have 0.15 to 0.4 of it, and some lie between.", "The hybrid's gaps of these glasses can miss those of real films by about 2 eV either way. Silica's is 9.9 eV against a measured 8.9 (Afanas'ev and Stesmans, 2000), and MgO's barriers on GaN are 2.3 eV for holes and 0.1 for electrons, against a measured 1.2 and 2.8 (Supardan and colleagues, 2019)."], "against_photoemission": "This very pair wasn't compared. In the check's SiO₂ on 4H-SiC, the insulator's conduction edge over the channel's valence edge is 0.13 eV above one group's measured value, and the barrier for holes is 0.88 eV above one group's measured value. Nitrogen moves the valence edge, and this design may miss by another amount.", "quench_ps": 13.8, "partly_crystallised": false, "strongest_bragg_peak_of_the_cations": 0.222, "barriers_ev": {"electrons": 1.563, "holes": 3.524}, "r2scan_gap_at_one_k_point_ev": 2.139, "largest_force_left_ev_angstrom": 0.142, "structure_from_learned_potential": {"lattice_angstrom": [[9.228, 5.328, 0.0], [-9.228, 5.328, 0.0], [0.0, 0.0, 44.68]], "sites_fractional": [["Si", 0.9972, 0.503, 0.6116], ["Si", 0.1655, 0.8347, 0.6096], ["Si", 0.9972, 0.9976, 0.6125], ["Si", 0.1625, 0.3328, 0.614], ["Si", 0.3316, 0.6657, 0.6095], ["Si", 0.3247, 0.1648, 0.6161], ["Si", 0.4948, 0.4978, 0.6146], ["Si", 0.6612, 0.8393, 0.6135], ["Si", 0.4961, 0.0031, 0.615], ["Si", 0.6613, 0.3288, 0.6147], ["Si", 0.8278, 0.6691, 0.6138], ["Si", 0.8365, 0.1677, 0.6148], ["C", 0.164, 0.6664, 0.5966], ["C", 0.3315, 0.0042, 0.5993], ["C", 0.1634, 0.1677, 0.5998], ["C", 0.3294, 0.4967, 0.5991], ["C", 0.4959, 0.8366, 0.5989], ["C", 0.4948, 0.3306, 0.6005], ["C", 0.6607, 0.6686, 0.6005], ["C", 0.8318, 0.0008, 0.5995], ["C", 0.6678, 0.1652, 0.6004], ["C", 0.8278, 0.5, 0.6005], ["C", 0.9961, 0.8312, 0.5984], ["C", 0.9984, 0.3352, 0.5998], ["Si", 0.1661, 0.6665, 0.5556], ["Si", 0.3338, 0.0019, 0.5571], ["Si", 0.1669, 0.1673, 0.5574], ["Si", 0.3325, 0.4984, 0.5569], ["Si", 0.4997, 0.8348, 0.5568], ["Si", 0.4986, 0.3323, 0.5579], ["Si", 0.6654, 0.6669, 0.5576], ["Si", 0.8328, 0.0003, 0.5572], ["Si", 0.667, 0.1661, 0.5578], ["Si", 0.8318, 0.4998, 0.5574], ["Si", 0.9989, 0.8327, 0.5565], ["Si", 0.9997, 0.3333, 0.5571], ["C", 0.1667, 0.5, 0.543], ["C", 0.3333, 0.8333, 0.543], ["C", 0.1667, 1.0, 0.543], ["C", 0.3333, 0.3333, 0.543], ["C", 0.5, 0.6667, 0.543], ["C", 0.5, 0.1667, 0.543], ["C", 0.6667, 0.5, 0.543], ["C", 0.8333, 0.8333, 0.543], ["C", 0.6667, 1.0, 0.543], ["C", 0.8333, 0.3333, 0.543], ["C", 0.0, 0.6667, 0.543], ["C", 0.0, 0.1667, 0.543], ["Si", 0.1667, 0.5, 0.5006], ["Si", 0.3333, 0.8333, 0.5006], ["Si", 0.1667, 1.0, 0.5006], ["Si", 0.3333, 0.3333, 0.5006], ["Si", 0.5, 0.6667, 0.5006], ["Si", 0.5, 0.1667, 0.5006], ["Si", 0.6667, 0.5, 0.5006], ["Si", 0.8333, 0.8333, 0.5006], ["Si", 0.6667, 1.0, 0.5006], ["Si", 0.8333, 0.3333, 0.5006], ["Si", 0.0, 0.6667, 0.5006], ["Si", 0.0, 0.1667, 0.5006], ["C", 0.1667, 0.6667, 0.4865], ["C", 0.3333, 0.0, 0.4865], ["C", 0.1667, 0.1667, 0.4865], ["C", 0.3333, 0.5, 0.4865], ["C", 0.5, 0.8333, 0.4865], ["C", 0.5, 0.3333, 0.4865], ["C", 0.6667, 0.6667, 0.4865], ["C", 0.8333, 0.0, 0.4865], ["C", 0.6667, 0.1667, 0.4865], ["C", 0.8333, 0.5, 0.4865], ["C", 0.0, 0.8333, 0.4865], ["C", 0.0, 0.3333, 0.4865], ["Si", 0.1667, 0.6667, 0.4443], ["Si", 0.3333, 0.0, 0.4443], ["Si", 0.1667, 0.1667, 0.4443], ["Si", 0.3333, 0.5, 0.4443], ["Si", 0.5, 0.8333, 0.4443], ["Si", 0.5, 0.3333, 0.4443], ["Si", 0.6667, 0.6667, 0.4443], ["Si", 0.8333, 0.0, 0.4443], ["Si", 0.6667, 0.1667, 0.4443], ["Si", 0.8333, 0.5, 0.4443], ["Si", 0.0, 0.8333, 0.4443], ["Si", 0.0, 0.3333, 0.4443], ["C", 1.0, 0.5, 0.4303], ["C", 0.1667, 0.8333, 0.4303], ["C", 0.0, 0.0, 0.4303], ["C", 0.1667, 0.3333, 0.4303], ["C", 0.3333, 0.6667, 0.4303], ["C", 0.3333, 0.1667, 0.4303], ["C", 0.5, 0.5, 0.4303], ["C", 0.6667, 0.8333, 0.4303], ["C", 0.5, 1.0, 0.4303], ["C", 0.6667, 0.3333, 0.4303], ["C", 0.8333, 0.6667, 0.4303], ["C", 0.8333, 0.1667, 0.4303], ["Si", 1.0, 0.5, 0.3879], ["Si", 0.1667, 0.8333, 0.3879], ["Si", 0.0, 0.0, 0.3879], ["Si", 0.1667, 0.3333, 0.3879], ["Si", 0.3333, 0.6667, 0.3879], ["Si", 0.3333, 0.1667, 0.3879], ["Si", 0.5, 0.5, 0.3879], ["Si", 0.6667, 0.8333, 0.3879], ["Si", 0.5, 1.0, 0.3879], ["Si", 0.6667, 0.3333, 0.3879], ["Si", 0.8333, 0.6667, 0.3879], ["Si", 0.8333, 0.1667, 0.3879], ["C", 0.1667, 0.6667, 0.3738], ["C", 0.3333, 0.0, 0.3738], ["C", 0.1667, 0.1667, 0.3738], ["C", 0.3333, 0.5, 0.3738], ["C", 0.5, 0.8333, 0.3738], ["C", 0.5, 0.3333, 0.3738], ["C", 0.6667, 0.6667, 0.3738], ["C", 0.8333, 0.0, 0.3738], ["C", 0.6667, 0.1667, 0.3738], ["C", 0.8333, 0.5, 0.3738], ["C", 0.0, 0.8333, 0.3738], ["C", 0.0, 0.3333, 0.3738], ["H", 0.1667, 0.6667, 0.3499], ["H", 0.3333, 0.0, 0.3499], ["H", 0.1667, 0.1667, 0.3499], ["H", 0.3333, 0.5, 0.3499], ["H", 0.5, 0.8333, 0.3499], ["H", 0.5, 0.3333, 0.3499], ["H", 0.6667, 0.6667, 0.3499], ["H", 0.8333, 0.0, 0.3499], ["H", 0.6667, 0.1667, 0.3499], ["H", 0.8333, 0.5, 0.3499], ["H", 0.0, 0.8333, 0.3499], ["H", 0.0, 0.3333, 0.3499], ["Si", 0.9998, 0.5138, 0.9981], ["Si", 0.1728, 0.8422, 0.0026], ["Si", 0.0018, 0.0075, 0.0002], ["Si", 0.1729, 0.3471, 0.9976], ["Si", 0.3345, 0.6727, 0.0002], ["Si", 0.3418, 0.1727, 0.9992], ["Si", 0.5076, 0.5076, 0.9994], ["Si", 0.6699, 0.8371, 0.9986], ["Si", 0.501, 0.0031, 0.0021], ["Si", 0.6682, 0.3424, 0.0016], ["Si", 0.8375, 0.6751, 0.0001], ["Si", 0.8279, 0.1682, 0.997], ["C", 0.1673, 0.6708, 0.0148], ["C", 0.337, 0.007, 0.016], ["C", 0.1714, 0.1758, 0.0115], ["C", 0.3384, 0.5073, 0.0133], ["C", 0.5026, 0.8361, 0.0142], ["C", 0.501, 0.3401, 0.015], ["C", 0.6713, 0.6713, 0.0142], ["C", 0.835, 0.0076, 0.0138], ["C", 0.6674, 0.1719, 0.0139], ["C", 0.8365, 0.509, 0.0142], ["C", 0.0031, 0.84, 0.0142], ["C", 0.9994, 0.3403, 0.0102], ["Si", 0.1665, 0.6666, 0.0566], ["Si", 0.3341, 0.0014, 0.0572], ["Si", 0.1676, 0.1688, 0.0553], ["Si", 0.3344, 0.5012, 0.0559], ["Si", 0.5005, 0.8333, 0.0563], ["Si", 0.4998, 0.3345, 0.0565], ["Si", 0.6676, 0.6672, 0.0562], ["Si", 0.8333, 0.0017, 0.0558], ["Si", 0.667, 0.1671, 0.0562], ["Si", 0.8342, 0.5021, 0.0565], ["Si", 0.9999, 0.8341, 0.0566], ["Si", 0.9996, 0.3344, 0.0548], ["C", 0.1667, 0.5, 0.0703], ["C", 0.3333, 0.8333, 0.0703], ["C", 0.1667, 1.0, 0.0703], ["C", 0.3333, 0.3333, 0.0703], ["C", 0.5, 0.6667, 0.0703], ["C", 0.5, 0.1667, 0.0703], ["C", 0.6667, 0.5, 0.0703], ["C", 0.8333, 0.8333, 0.0703], ["C", 0.6667, 1.0, 0.0703], ["C", 0.8333, 0.3333, 0.0703], ["C", 0.0, 0.6667, 0.0703], ["C", 0.0, 0.1667, 0.0703], ["Si", 0.1667, 0.5, 0.1127], ["Si", 0.3333, 0.8333, 0.1127], ["Si", 0.1667, 1.0, 0.1127], ["Si", 0.3333, 0.3333, 0.1127], ["Si", 0.5, 0.6667, 0.1127], ["Si", 0.5, 0.1667, 0.1127], ["Si", 0.6667, 0.5, 0.1127], ["Si", 0.8333, 0.8333, 0.1127], ["Si", 0.6667, 1.0, 0.1127], ["Si", 0.8333, 0.3333, 0.1127], ["Si", 0.0, 0.6667, 0.1127], ["Si", 0.0, 0.1667, 0.1127], ["C", 0.1667, 0.6667, 0.1268], ["C", 0.3333, 0.0, 0.1268], ["C", 0.1667, 0.1667, 0.1268], ["C", 0.3333, 0.5, 0.1268], ["C", 0.5, 0.8333, 0.1268], ["C", 0.5, 0.3333, 0.1268], ["C", 0.6667, 0.6667, 0.1268], ["C", 0.8333, 0.0, 0.1268], ["C", 0.6667, 0.1667, 0.1268], ["C", 0.8333, 0.5, 0.1268], ["C", 0.0, 0.8333, 0.1268], ["C", 0.0, 0.3333, 0.1268], ["Si", 0.1667, 0.6667, 0.1691], ["Si", 0.3333, 0.0, 0.1691], ["Si", 0.1667, 0.1667, 0.1691], ["Si", 0.3333, 0.5, 0.1691], ["Si", 0.5, 0.8333, 0.1691], ["Si", 0.5, 0.3333, 0.1691], ["Si", 0.6667, 0.6667, 0.1691], ["Si", 0.8333, 0.0, 0.1691], ["Si", 0.6667, 0.1667, 0.1691], ["Si", 0.8333, 0.5, 0.1691], ["Si", 0.0, 0.8333, 0.1691], ["Si", 0.0, 0.3333, 0.1691], ["C", 1.0, 0.5, 0.183], ["C", 0.1667, 0.8333, 0.183], ["C", 0.0, 0.0, 0.183], ["C", 0.1667, 0.3333, 0.183], ["C", 0.3333, 0.6667, 0.183], ["C", 0.3333, 0.1667, 0.183], ["C", 0.5, 0.5, 0.183], ["C", 0.6667, 0.8333, 0.183], ["C", 0.5, 1.0, 0.183], ["C", 0.6667, 0.3333, 0.183], ["C", 0.8333, 0.6667, 0.183], ["C", 0.8333, 0.1667, 0.183], ["Si", 1.0, 0.5, 0.2254], ["Si", 0.1667, 0.8333, 0.2254], ["Si", 0.0, 0.0, 0.2254], ["Si", 0.1667, 0.3333, 0.2254], ["Si", 0.3333, 0.6667, 0.2254], ["Si", 0.3333, 0.1667, 0.2254], ["Si", 0.5, 0.5, 0.2254], ["Si", 0.6667, 0.8333, 0.2254], ["Si", 0.5, 1.0, 0.2254], ["Si", 0.6667, 0.3333, 0.2254], ["Si", 0.8333, 0.6667, 0.2254], ["Si", 0.8333, 0.1667, 0.2254], ["C", 0.1667, 0.6667, 0.2395], ["C", 0.3333, 0.0, 0.2395], ["C", 0.1667, 0.1667, 0.2395], ["C", 0.3333, 0.5, 0.2395], ["C", 0.5, 0.8333, 0.2395], ["C", 0.5, 0.3333, 0.2395], ["C", 0.6667, 0.6667, 0.2395], ["C", 0.8333, 0.0, 0.2395], ["C", 0.6667, 0.1667, 0.2395], ["C", 0.8333, 0.5, 0.2395], ["C", 0.0, 0.8333, 0.2395], ["C", 0.0, 0.3333, 0.2395], ["H", 0.1667, 0.6667, 0.2635], ["H", 0.3333, 0.0, 0.2635], ["H", 0.1667, 0.1667, 0.2635], ["H", 0.3333, 0.5, 0.2635], ["H", 0.5, 0.8333, 0.2635], ["H", 0.5, 0.3333, 0.2635], ["H", 0.6667, 0.6667, 0.2635], ["H", 0.8333, 0.0, 0.2635], ["H", 0.6667, 0.1667, 0.2635], ["H", 0.8333, 0.5, 0.2635], ["H", 0.0, 0.8333, 0.2635], ["H", 0.0, 0.3333, 0.2635], ["O", 0.8698, 0.1769, 0.6516], ["O", 0.4934, 0.6856, 0.793], ["O", 0.2166, 0.0756, 0.718], ["Si", 0.1768, 0.6739, 0.6564], ["O", 0.8202, 0.4993, 0.9142], ["N", 0.0454, 0.3585, 0.8571], ["Si", 0.8288, 0.7253, 0.6846], ["Si", 0.6724, 0.4601, 0.895], ["O", 0.5986, 0.4055, 0.7496], ["Si", 0.0072, 0.2397, 0.6746], ["Si", 0.0781, 0.7327, 0.7122], ["N", 0.6842, 0.8293, 0.9619], ["Si", 0.752, 0.1499, 0.9254], ["Si", 0.343, 0.7487, 0.7192], ["N", 0.3188, 0.6828, 0.9612], ["O", 0.6957, 0.0233, 0.7038], ["O", 0.684, 0.8365, 0.8667], ["Si", 0.5215, 0.5272, 0.9265], ["Si", 0.3585, 0.4993, 0.736], ["Si", 0.423, 0.513, 0.7999], ["N", 0.3126, 0.1587, 0.6567], ["O", 0.168, 0.0091, 0.8192], ["O", 0.128, 0.4481, 0.7994], ["Al", 0.5288, 0.244, 0.9425], ["O", 0.872, 0.8727, 0.807], ["Si", 0.9104, 0.1901, 0.843], ["O", 0.3287, 0.8768, 0.9168], ["N", 0.9174, 0.3417, 0.7569], ["O", 0.6499, 0.8685, 0.649], ["O", 0.8676, 0.8883, 0.9133], ["O", 0.7802, 0.6542, 0.7721], ["Si", 0.1969, 0.8902, 0.9012], ["O", 0.2697, 0.59, 0.7352], ["Al", 0.0663, 0.0901, 0.7351], ["O", 0.4663, 0.1734, 0.8165], ["O", 0.8192, 0.678, 0.65], ["O", 0.3935, 0.558, 0.9184], ["O", 0.3128, 0.6603, 0.6461], ["O", 0.9085, 0.2341, 0.9079], ["O", 0.4752, 0.8942, 0.8617], ["O", 0.2079, 0.8532, 0.8666], ["O", 0.4889, 0.017, 0.6512], ["O", 0.5075, 0.3139, 0.6957], ["O", 0.67, 0.3573, 0.9662], ["O", 0.8801, 0.2259, 0.8051], ["Si", 0.7749, 0.2691, 0.7815], ["Si", 0.6769, 0.4872, 0.7803], ["Al", 0.5103, 0.3169, 0.8395], ["O", 0.5257, 0.6349, 0.7372], ["O", 0.4827, 0.984, 0.9653], ["O", 0.7464, 0.3312, 0.7135], ["Si", 0.6394, 0.9579, 0.8734], ["O", 0.6382, 0.2046, 0.9197], ["Al", 0.3776, 0.3484, 0.6756], ["O", 0.3678, 0.1715, 0.9637], ["O", 0.0235, 0.5306, 0.6486], ["O", 0.3233, 0.054, 0.7696], ["O", 0.7247, 0.8755, 0.7617], ["O", 0.9779, 0.9178, 0.7504], ["O", 0.4649, 0.7815, 0.694], ["O", 0.7451, 0.8104, 0.6944], ["Si", 0.9175, 0.4007, 0.722], ["Si", 0.7827, 0.7841, 0.8849], ["O", 0.1525, 0.3221, 0.6523], ["O", 0.7445, 0.5755, 0.7035], ["Si", 0.0699, 0.338, 0.8956], ["O", 0.9901, 0.9908, 0.9638], ["O", 0.0746, 0.2102, 0.7625], ["O", 0.8578, 0.6971, 0.9605], ["O", 0.196, 0.6957, 0.6927], ["Al", 0.5999, 0.0443, 0.7327], ["O", 0.999, 0.3532, 0.6981], ["Si", 0.3091, 0.2341, 0.8945], ["O", 0.358, 0.2659, 0.8605], ["Si", 0.3163, 0.8209, 0.8468], ["O", 0.7477, 0.3957, 0.7948], ["N", 0.488, 0.3523, 0.9138], ["O", 0.2384, 0.6459, 0.8437], ["Si", 0.6511, 0.4137, 0.7149], ["N", 0.0114, 0.8202, 0.694], ["O", 0.9846, 0.0954, 0.8445], ["Al", 0.4947, 0.1678, 0.6698], ["O", 0.5219, 0.5147, 0.9629], ["O", 0.8033, 0.1565, 0.9606], ["O", 0.0483, 0.7597, 0.9167], ["O", 0.6669, 0.9923, 0.9087], ["O", 0.647, 0.3093, 0.6504], ["Si", 0.5565, 0.7633, 0.7609], ["O", 0.3306, 0.4697, 0.8301], ["Si", 0.8397, 0.866, 0.9484], ["Si", 0.0259, 0.3097, 0.779], ["O", 0.9104, 0.8036, 0.8629], ["O", 0.316, 0.3948, 0.7082], ["O", 0.194, 0.3871, 0.9614], ["O", 0.4761, 0.8523, 0.7469], ["O", 0.0354, 0.1285, 0.6965], ["O", 0.4577, 0.0631, 0.7153], ["O", 0.3419, 0.4281, 0.7693], ["O", 0.3293, 0.8884, 0.8136], ["Si", 0.2573, 0.5306, 0.9394], ["O", 0.1842, 0.278, 0.9008], ["O", 0.6435, 0.1308, 0.767], ["O", 0.992, 0.5469, 0.9616], ["O", 0.7445, 0.1098, 0.8545], ["N", 0.6635, 0.6156, 0.9012], ["O", 0.0016, 0.99, 0.6482], ["Si", 0.9345, 0.6225, 0.9372], ["O", 0.6644, 0.4047, 0.8615], ["O", 0.232, 0.8331, 0.7331], ["O", 0.9784, 0.5744, 0.7257], ["O", 0.1355, 0.4924, 0.9135], ["O", 0.4755, 0.4887, 0.6506], ["O", 0.5513, 0.4666, 0.8063], ["Al", 0.9964, 0.9415, 0.8354], ["Si", 0.3171, 0.0329, 0.8065], ["Si", 0.8474, 0.833, 0.7735], ["O", 0.1961, 0.85, 0.9665], ["Si", 0.6401, 0.8741, 0.6849], ["O", 0.1731, 0.8182, 0.6463], ["Si", 0.3356, 0.8471, 0.9515], ["Si", 0.3127, 0.0195, 0.7353], ["O", 0.2381, 0.0608, 0.9034], ["Si", 0.1824, 0.4815, 0.8346], ["Al", 0.123, 0.0214, 0.6773]]}, "structure_after_r2scan": {"lattice_angstrom": [[9.228, 5.328, 0.0], [-9.228, 5.328, 0.0], [0.0, 0.0, 44.68]], "sites_fractional": [["Si", 0.9975, 0.4997, 0.6117], ["Si", 0.1666, 0.8315, 0.6099], ["Si", 0.998, 0.9936, 0.6127], ["Si", 0.1629, 0.3292, 0.614], ["Si", 0.3331, 0.6629, 0.6097], ["Si", 0.3252, 0.1614, 0.6155], ["Si", 0.4955, 0.4942, 0.6147], ["Si", 0.6623, 0.8352, 0.6137], ["Si", 0.4976, 0.9996, 0.6147], ["Si", 0.6629, 0.3269, 0.6141], ["Si", 0.8284, 0.6652, 0.6136], ["Si", 0.8373, 0.164, 0.6149], ["C", 0.1649, 0.6638, 0.5969], ["C", 0.3321, 0.0007, 0.5992], ["C", 0.1633, 0.1645, 0.5997], ["C", 0.3303, 0.4941, 0.5993], ["C", 0.4973, 0.8336, 0.599], ["C", 0.4959, 0.3283, 0.6002], ["C", 0.6615, 0.6655, 0.6006], ["C", 0.8325, 0.9973, 0.5997], ["C", 0.669, 0.1629, 0.6003], ["C", 0.829, 0.4975, 0.6002], ["C", 0.9971, 0.828, 0.5985], ["C", 0.9989, 0.3326, 0.6], ["Si", 0.1662, 0.6661, 0.5557], ["Si", 0.3338, 0.0012, 0.557], ["Si", 0.1668, 0.1667, 0.5573], ["Si", 0.3326, 0.4979, 0.5569], ["Si", 0.5, 0.8342, 0.5568], ["Si", 0.4987, 0.3318, 0.5577], ["Si", 0.6653, 0.6663, 0.5576], ["Si", 0.8329, 0.9996, 0.5573], ["Si", 0.6674, 0.1655, 0.5577], ["Si", 0.8322, 0.4993, 0.5573], ["Si", 0.9991, 0.8322, 0.5566], ["Si", 0.9997, 0.3328, 0.5572], ["C", 0.1667, 0.5, 0.543], ["C", 0.3333, 0.8333, 0.543], ["C", 0.1667, 1.0, 0.543], ["C", 0.3333, 0.3333, 0.543], ["C", 0.5, 0.6667, 0.543], ["C", 0.5, 0.1667, 0.543], ["C", 0.6667, 0.5, 0.543], ["C", 0.8333, 0.8333, 0.543], ["C", 0.6667, 1.0, 0.543], ["C", 0.8333, 0.3333, 0.543], ["C", 0.0, 0.6667, 0.543], ["C", 0.0, 0.1667, 0.543], ["Si", 0.1667, 0.5, 0.5006], ["Si", 0.3333, 0.8333, 0.5006], ["Si", 0.1667, 1.0, 0.5006], ["Si", 0.3333, 0.3333, 0.5006], ["Si", 0.5, 0.6667, 0.5006], ["Si", 0.5, 0.1667, 0.5006], ["Si", 0.6667, 0.5, 0.5006], ["Si", 0.8333, 0.8333, 0.5006], ["Si", 0.6667, 1.0, 0.5006], ["Si", 0.8333, 0.3333, 0.5006], ["Si", 0.0, 0.6667, 0.5006], ["Si", 0.0, 0.1667, 0.5006], ["C", 0.1667, 0.6667, 0.4865], ["C", 0.3333, 0.0, 0.4865], ["C", 0.1667, 0.1667, 0.4865], ["C", 0.3333, 0.5, 0.4865], ["C", 0.5, 0.8333, 0.4865], ["C", 0.5, 0.3333, 0.4865], ["C", 0.6667, 0.6667, 0.4865], ["C", 0.8333, 0.0, 0.4865], ["C", 0.6667, 0.1667, 0.4865], ["C", 0.8333, 0.5, 0.4865], ["C", 0.0, 0.8333, 0.4865], ["C", 0.0, 0.3333, 0.4865], ["Si", 0.1667, 0.6667, 0.4443], ["Si", 0.3333, 0.0, 0.4443], ["Si", 0.1667, 0.1667, 0.4443], ["Si", 0.3333, 0.5, 0.4443], ["Si", 0.5, 0.8333, 0.4443], ["Si", 0.5, 0.3333, 0.4443], ["Si", 0.6667, 0.6667, 0.4443], ["Si", 0.8333, 0.0, 0.4443], ["Si", 0.6667, 0.1667, 0.4443], ["Si", 0.8333, 0.5, 0.4443], ["Si", 0.0, 0.8333, 0.4443], ["Si", 0.0, 0.3333, 0.4443], ["C", 1.0, 0.5, 0.4303], ["C", 0.1667, 0.8333, 0.4303], ["C", 0.0, 0.0, 0.4303], ["C", 0.1667, 0.3333, 0.4303], ["C", 0.3333, 0.6667, 0.4303], ["C", 0.3333, 0.1667, 0.4303], ["C", 0.5, 0.5, 0.4303], ["C", 0.6667, 0.8333, 0.4303], ["C", 0.5, 1.0, 0.4303], ["C", 0.6667, 0.3333, 0.4303], ["C", 0.8333, 0.6667, 0.4303], ["C", 0.8333, 0.1667, 0.4303], ["Si", 1.0, 0.5, 0.3879], ["Si", 0.1667, 0.8333, 0.3879], ["Si", 0.0, 0.0, 0.3879], ["Si", 0.1667, 0.3333, 0.3879], ["Si", 0.3333, 0.6667, 0.3879], ["Si", 0.3333, 0.1667, 0.3879], ["Si", 0.5, 0.5, 0.3879], ["Si", 0.6667, 0.8333, 0.3879], ["Si", 0.5, 1.0, 0.3879], ["Si", 0.6667, 0.3333, 0.3879], ["Si", 0.8333, 0.6667, 0.3879], ["Si", 0.8333, 0.1667, 0.3879], ["C", 0.1667, 0.6667, 0.3738], ["C", 0.3333, 0.0, 0.3738], ["C", 0.1667, 0.1667, 0.3738], ["C", 0.3333, 0.5, 0.3738], ["C", 0.5, 0.8333, 0.3738], ["C", 0.5, 0.3333, 0.3738], ["C", 0.6667, 0.6667, 0.3738], ["C", 0.8333, 0.0, 0.3738], ["C", 0.6667, 0.1667, 0.3738], ["C", 0.8333, 0.5, 0.3738], ["C", 0.0, 0.8333, 0.3738], ["C", 0.0, 0.3333, 0.3738], ["H", 0.1667, 0.6667, 0.3499], ["H", 0.3333, 0.0, 0.3499], ["H", 0.1667, 0.1667, 0.3499], ["H", 0.3333, 0.5, 0.3499], ["H", 0.5, 0.8333, 0.3499], ["H", 0.5, 0.3333, 0.3499], ["H", 0.6667, 0.6667, 0.3499], ["H", 0.8333, 0.0, 0.3499], ["H", 0.6667, 0.1667, 0.3499], ["H", 0.8333, 0.5, 0.3499], ["H", 0.0, 0.8333, 0.3499], ["H", 0.0, 0.3333, 0.3499], ["Si", 0.9996, 0.5089, 0.9986], ["Si", 0.1727, 0.8383, 0.0025], ["Si", 0.0017, 0.0036, 0.0001], ["Si", 0.1726, 0.3427, 0.998], ["Si", 0.3338, 0.6681, 0.0005], ["Si", 0.341, 0.1687, 0.9993], ["Si", 0.5069, 0.5031, 0.9997], ["Si", 0.6708, 0.8334, 0.9985], ["Si", 0.5005, 0.9996, 0.0021], ["Si", 0.6675, 0.3378, 0.0016], ["Si", 0.8369, 0.6706, 0.0007], ["Si", 0.8282, 0.1649, 0.9974], ["C", 0.167, 0.6673, 0.0149], ["C", 0.3365, 0.0036, 0.016], ["C", 0.1709, 0.1723, 0.0114], ["C", 0.3383, 0.5037, 0.0134], ["C", 0.5026, 0.8331, 0.014], ["C", 0.5009, 0.3365, 0.015], ["C", 0.6704, 0.6677, 0.0143], ["C", 0.8353, 0.0046, 0.0137], ["C", 0.6673, 0.1684, 0.0139], ["C", 0.8356, 0.5047, 0.0143], ["C", 0.0031, 0.8366, 0.0141], ["C", 0.9995, 0.3369, 0.0104], ["Si", 0.1664, 0.6661, 0.0566], ["Si", 0.334, 0.0009, 0.0571], ["Si", 0.1675, 0.168, 0.0553], ["Si", 0.3345, 0.5006, 0.056], ["Si", 0.5006, 0.8328, 0.0562], ["Si", 0.4997, 0.3338, 0.0565], ["Si", 0.6673, 0.6664, 0.0563], ["Si", 0.8333, 0.0011, 0.0558], ["Si", 0.6667, 0.1663, 0.0562], ["Si", 0.8338, 0.5012, 0.0565], ["Si", 0.0001, 0.8335, 0.0565], ["Si", 0.9995, 0.3336, 0.0549], ["C", 0.1667, 0.5, 0.0703], ["C", 0.3333, 0.8333, 0.0703], ["C", 0.1667, 1.0, 0.0703], ["C", 0.3333, 0.3333, 0.0703], ["C", 0.5, 0.6667, 0.0703], ["C", 0.5, 0.1667, 0.0703], ["C", 0.6667, 0.5, 0.0703], ["C", 0.8333, 0.8333, 0.0703], ["C", 0.6667, 1.0, 0.0703], ["C", 0.8333, 0.3333, 0.0703], ["C", 0.0, 0.6667, 0.0703], ["C", 0.0, 0.1667, 0.0703], ["Si", 0.1667, 0.5, 0.1127], ["Si", 0.3333, 0.8333, 0.1127], ["Si", 0.1667, 1.0, 0.1127], ["Si", 0.3333, 0.3333, 0.1127], ["Si", 0.5, 0.6667, 0.1127], ["Si", 0.5, 0.1667, 0.1127], ["Si", 0.6667, 0.5, 0.1127], ["Si", 0.8333, 0.8333, 0.1127], ["Si", 0.6667, 1.0, 0.1127], ["Si", 0.8333, 0.3333, 0.1127], ["Si", 0.0, 0.6667, 0.1127], ["Si", 0.0, 0.1667, 0.1127], ["C", 0.1667, 0.6667, 0.1268], ["C", 0.3333, 0.0, 0.1268], ["C", 0.1667, 0.1667, 0.1268], ["C", 0.3333, 0.5, 0.1268], ["C", 0.5, 0.8333, 0.1268], ["C", 0.5, 0.3333, 0.1268], ["C", 0.6667, 0.6667, 0.1268], ["C", 0.8333, 0.0, 0.1268], ["C", 0.6667, 0.1667, 0.1268], ["C", 0.8333, 0.5, 0.1268], ["C", 0.0, 0.8333, 0.1268], ["C", 0.0, 0.3333, 0.1268], ["Si", 0.1667, 0.6667, 0.1691], ["Si", 0.3333, 0.0, 0.1691], ["Si", 0.1667, 0.1667, 0.1691], ["Si", 0.3333, 0.5, 0.1691], ["Si", 0.5, 0.8333, 0.1691], ["Si", 0.5, 0.3333, 0.1691], ["Si", 0.6667, 0.6667, 0.1691], ["Si", 0.8333, 0.0, 0.1691], ["Si", 0.6667, 0.1667, 0.1691], ["Si", 0.8333, 0.5, 0.1691], ["Si", 0.0, 0.8333, 0.1691], ["Si", 0.0, 0.3333, 0.1691], ["C", 1.0, 0.5, 0.183], ["C", 0.1667, 0.8333, 0.183], ["C", 0.0, 0.0, 0.183], ["C", 0.1667, 0.3333, 0.183], ["C", 0.3333, 0.6667, 0.183], ["C", 0.3333, 0.1667, 0.183], ["C", 0.5, 0.5, 0.183], ["C", 0.6667, 0.8333, 0.183], ["C", 0.5, 1.0, 0.183], ["C", 0.6667, 0.3333, 0.183], ["C", 0.8333, 0.6667, 0.183], ["C", 0.8333, 0.1667, 0.183], ["Si", 1.0, 0.5, 0.2254], ["Si", 0.1667, 0.8333, 0.2254], ["Si", 0.0, 0.0, 0.2254], ["Si", 0.1667, 0.3333, 0.2254], ["Si", 0.3333, 0.6667, 0.2254], ["Si", 0.3333, 0.1667, 0.2254], ["Si", 0.5, 0.5, 0.2254], ["Si", 0.6667, 0.8333, 0.2254], ["Si", 0.5, 1.0, 0.2254], ["Si", 0.6667, 0.3333, 0.2254], ["Si", 0.8333, 0.6667, 0.2254], ["Si", 0.8333, 0.1667, 0.2254], ["C", 0.1667, 0.6667, 0.2395], ["C", 0.3333, 0.0, 0.2395], ["C", 0.1667, 0.1667, 0.2395], ["C", 0.3333, 0.5, 0.2395], ["C", 0.5, 0.8333, 0.2395], ["C", 0.5, 0.3333, 0.2395], ["C", 0.6667, 0.6667, 0.2395], ["C", 0.8333, 0.0, 0.2395], ["C", 0.6667, 0.1667, 0.2395], ["C", 0.8333, 0.5, 0.2395], ["C", 0.0, 0.8333, 0.2395], ["C", 0.0, 0.3333, 0.2395], ["H", 0.1667, 0.6667, 0.2635], ["H", 0.3333, 0.0, 0.2635], ["H", 0.1667, 0.1667, 0.2635], ["H", 0.3333, 0.5, 0.2635], ["H", 0.5, 0.8333, 0.2635], ["H", 0.5, 0.3333, 0.2635], ["H", 0.6667, 0.6667, 0.2635], ["H", 0.8333, 0.0, 0.2635], ["H", 0.6667, 0.1667, 0.2635], ["H", 0.8333, 0.5, 0.2635], ["H", 0.0, 0.8333, 0.2635], ["H", 0.0, 0.3333, 0.2635], ["O", 0.8713, 0.1694, 0.6518], ["O", 0.4955, 0.6649, 0.7931], ["O", 0.2167, 0.0575, 0.7179], ["Si", 0.178, 0.6692, 0.6566], ["O", 0.8209, 0.4883, 0.9144], ["N", 0.0485, 0.3412, 0.8573], ["Si", 0.8292, 0.7094, 0.6848], ["Si", 0.6706, 0.443, 0.8956], ["O", 0.6016, 0.3871, 0.7496], ["Si", 0.0094, 0.2284, 0.6745], ["Si", 0.0778, 0.7171, 0.7128], ["N", 0.6866, 0.823, 0.9618], ["Si", 0.7529, 0.14, 0.9257], ["Si", 0.3435, 0.7319, 0.7198], ["N", 0.3192, 0.6752, 0.9612], ["O", 0.6976, 0.0061, 0.7049], ["O", 0.6859, 0.823, 0.8677], ["Si", 0.5204, 0.5144, 0.9266], ["Si", 0.3589, 0.4817, 0.7361], ["Si", 0.4246, 0.4923, 0.7999], ["N", 0.3148, 0.1522, 0.6561], ["O", 0.1675, 0.9881, 0.8201], ["O", 0.1302, 0.4293, 0.7996], ["Al", 0.5279, 0.2297, 0.9432], ["O", 0.8723, 0.8502, 0.8073], ["Si", 0.9134, 0.1734, 0.8433], ["O", 0.331, 0.8654, 0.9166], ["N", 0.9191, 0.3237, 0.7571], ["O", 0.6513, 0.859, 0.6494], ["O", 0.8688, 0.8724, 0.9136], ["O", 0.7823, 0.6342, 0.7721], ["Si", 0.1976, 0.8746, 0.9009], ["O", 0.2695, 0.572, 0.7353], ["Al", 0.0656, 0.0718, 0.7349], ["O", 0.466, 0.151, 0.8178], ["O", 0.8196, 0.6681, 0.6498], ["O", 0.3934, 0.5465, 0.9184], ["O", 0.3145, 0.6572, 0.6462], ["O", 0.9095, 0.2192, 0.9078], ["O", 0.4781, 0.8801, 0.8615], ["O", 0.2093, 0.8334, 0.8666], ["O", 0.4921, 0.0126, 0.651], ["O", 0.5081, 0.298, 0.6958], ["O", 0.6688, 0.3482, 0.9661], ["O", 0.8829, 0.2083, 0.8053], ["Si", 0.7774, 0.2505, 0.7818], ["Si", 0.6788, 0.4675, 0.7805], ["Al", 0.5103, 0.2961, 0.8403], ["O", 0.5261, 0.6164, 0.7372], ["O", 0.4826, 0.9804, 0.965], ["O", 0.7489, 0.3152, 0.7135], ["Si", 0.6414, 0.9443, 0.8739], ["O", 0.6399, 0.1963, 0.9193], ["Al", 0.3797, 0.3384, 0.6755], ["O", 0.3669, 0.1655, 0.9638], ["O", 0.0239, 0.5273, 0.6487], ["O", 0.3206, 0.0374, 0.7704], ["O", 0.7255, 0.8551, 0.7621], ["O", 0.9795, 0.9004, 0.7508], ["O", 0.4656, 0.7661, 0.6945], ["O", 0.7428, 0.7918, 0.6946], ["Si", 0.9196, 0.385, 0.7224], ["Si", 0.7831, 0.7678, 0.8855], ["O", 0.1536, 0.3151, 0.6523], ["O", 0.7453, 0.558, 0.7032], ["Si", 0.0717, 0.3245, 0.8961], ["O", 0.9902, 0.984, 0.9637], ["O", 0.0762, 0.1913, 0.7627], ["O", 0.8588, 0.691, 0.9601], ["O", 0.1971, 0.6831, 0.693], ["Al", 0.5993, 0.0256, 0.7334], ["O", 0.0033, 0.3418, 0.6983], ["Si", 0.3092, 0.2187, 0.8949], ["O", 0.358, 0.248, 0.8609], ["Si", 0.3184, 0.8021, 0.8469], ["O", 0.7491, 0.3762, 0.7952], ["N", 0.4872, 0.3384, 0.914], ["O", 0.2456, 0.6277, 0.844], ["Si", 0.6529, 0.3965, 0.715], ["N", 0.0108, 0.8042, 0.6944], ["O", 0.9852, 0.0767, 0.8437], ["Al", 0.4979, 0.1643, 0.6679], ["O", 0.5213, 0.5064, 0.9629], ["O", 0.8032, 0.1511, 0.9608], ["O", 0.0503, 0.7453, 0.9166], ["O", 0.6668, 0.9818, 0.9091], ["O", 0.6494, 0.3079, 0.6499], ["Si", 0.5575, 0.7438, 0.7612], ["O", 0.3324, 0.4487, 0.83], ["Si", 0.8413, 0.8546, 0.9488], ["Si", 0.0279, 0.2915, 0.7791], ["O", 0.9101, 0.7859, 0.8635], ["O", 0.3162, 0.3772, 0.7084], ["O", 0.1947, 0.3799, 0.9617], ["O", 0.4755, 0.8323, 0.7477], ["O", 0.0383, 0.1171, 0.6965], ["O", 0.4582, 0.0457, 0.7174], ["O", 0.3431, 0.4087, 0.7692], ["O", 0.3276, 0.8667, 0.8135], ["Si", 0.2587, 0.5223, 0.9397], ["O", 0.1847, 0.263, 0.9013], ["O", 0.6466, 0.1105, 0.7678], ["O", 0.9921, 0.5395, 0.9619], ["O", 0.7475, 0.0945, 0.8547], ["N", 0.6621, 0.5995, 0.9013], ["O", 0.0049, 0.9829, 0.6484], ["Si", 0.934, 0.6121, 0.9374], ["O", 0.664, 0.3876, 0.8621], ["O", 0.2311, 0.8163, 0.7339], ["O", 0.9812, 0.5591, 0.7267], ["O", 0.136, 0.4797, 0.9135], ["O", 0.4764, 0.4798, 0.6508], ["O", 0.5517, 0.4449, 0.8061], ["Al", 0.9956, 0.9215, 0.8358], ["Si", 0.3164, 0.0125, 0.8072], ["Si", 0.8484, 0.813, 0.7736], ["O", 0.1982, 0.8439, 0.9664], ["Si", 0.6409, 0.859, 0.6853], ["O", 0.1776, 0.8161, 0.6469], ["Si", 0.3368, 0.8395, 0.9515], ["Si", 0.3124, 0.003, 0.7362], ["O", 0.2357, 0.0441, 0.9029], ["Si", 0.1857, 0.4629, 0.8347], ["Al", 0.1264, 0.0086, 0.677]]}, "definitions": "The barrier for holes is the channel's valence edge less the insulator's, and that for electrons is the insulator's conduction edge less the channel's. By our own rule, the glass's valence edge passes over one filled level for every 20 anions, which in oxides usually puts it 0.2 to 0.7 eV under the highest, and with nitrogen can put it further. Its conduction edge passes over up to as many empty levels that are spread over fewer than ten atoms.", "run_times": ["r²SCAN and HSE06 on the channel's crystal (8 atoms): 8 s on 16 vCPUs (Intel Xeon).", "melt, quench and vibrations of the glass with PET-MAD, 6 runs (118 atoms): 1,769 to 3,896 s each on 4 vCPUs (AMD EPYC).", "r²SCAN relaxation of the glass in the DFT code, 6 runs (118 atoms): 90 to 330 s each on 16 vCPUs (AMD EPYC, Intel Xeon).", "levels of the glass in the DFT code, once with HSE06 and twice with dielectric-dependent PBE0, 6 runs (118 atoms): 316 to 517 s each on 16 vCPUs (AMD EPYC, Intel Xeon).", "melt and quench of the insulator on the channel with PET-MAD, 10 runs (292 atoms): 755 to 5,074 s each on 16 vCPUs (AMD EPYC, Intel Xeon).", "r²SCAN relaxation of the stack in the DFT code, 10 runs (388 atoms): 154 to 394 s each on 16 vCPUs (AMD EPYC, Intel Xeon)."]}